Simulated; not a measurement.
{"formula": "NaCaGeBr5", "space_group": "C2/c", "property": "effective masses", "method": {"name": "r²SCAN+rVV10 without spin–orbit coupling or phonons, as the bare bands' conductivity masses, averaged over each edge's carriers at 300 K", "program": "The DFT code and BoltzTraP2 26.3.1", "known_error": "In our tests against HSE06 with spin–orbit coupling, r²SCAN's mean masses were 8% off for the electrons of 12 semiconductors and 13% off for the holes of nine, which were mostly too light."}, "notes": ["A carrier's mass is the harmonic mean over directions.", "The distance to the next band is the least at one k-point, among the states within 0.1 eV of the edge.", "Coordinates of k are in the reciprocal axes of the conventional cell.", "The remaining notes are on the crystal's structure and ground state.", "The gap of a halide in r²SCAN+rVV10 is typically 25 to 35% too narrow, by our tests."], "structure": {"cell": {"a": 10.087, "b": 10.965, "c": 10.044, "beta": 113}, "sites": [["Na", "4e", 0, 0.0774, 0.25], ["Ca", "4c", 0.25, 0.25, 0], ["Ge", "4e", 0, 0.4908, 0.25], ["Br", "4e", 0, 0.809, 0.25], ["Br", "8f", 0.0081, 0.3276, 0.0748], ["Br", "8f", 0.2033, 0.0132, 0.0956]], "relaxed_in": "r²SCAN+rVV10", "starting_structure": "a calculated one from the Alexandria database"}, "values": {"electron_mass_mₑ": 1.5, "electron_masses_by_direction_mₑ": {"at 7° from c": 0.87, "at 7° from the normal to the bc plane": 2.2, "along b": 2.8}, "electron_density_of_states_mass_mₑ": 2.5, "effective_density_of_conduction_states_at_300_K_per_cm3": 9.8e+19, "conduction_bottom_at": "zone-boundary point k = (0.5, 0.5, −0.5)", "distance_to_the_next_conduction_band_eV": 0.05, "hole_mass_mₑ": 1.2, "hole_masses_by_direction_mₑ": {"at 9° from the normal to the bc plane": 0.46, "at 9° from c": 3.6, "along b": 9.5}, "hole_density_of_states_mass_mₑ": 4.5, "effective_density_of_valence_states_at_300_K_per_cm3": 2.4e+20, "valence_top_at": "near k = (0.42, 0.04, 0.33)", "distance_to_the_next_valence_band_eV": 0.08}, "ground_state": {"method": "r²SCAN+rVV10", "program": "dft", "energy_above_hull_meV_per_atom": 77, "magnetic_order": "none"}, "run_times": {"this_property": ["r²SCAN+rVV10 single point with band energies, 5 runs (16 atoms, 18 k-points): from 15 s (bands at 42 k-points) to 56 s (bands at 320 k-points) on 16 vCPUs (Intel Xeon), summing to 3.0 min.", "r²SCAN+rVV10 single point with band energies (16 atoms, 18 k-points, bands at 1 k-point): 14 s on 4 vCPUs (Intel Xeon).", "BoltzTraP2, band interpolation and Boltzmann transport (16 atoms, 6 bands, 548 irreducible k-points): 6 s on 4 vCPUs (AMD EPYC).", "Together these used 50 vCPU-minutes."]}}